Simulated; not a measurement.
{"molecule": "Bi(SH)3", "what": "The cross section and rate for the ionisation of tris(sulfanyl)bismuth by electrons, with its polarisability, in the gas", "formula": "H3BiS3", "ligands": {"SH": "sulfanyl"}, "about": "Each species is calculated as one molecule in vacuum, in its lowest form found. Molecules are chosen to fill series, and some have never been made.", "series": ["The ions of M(SH)3, in the gas", "The ions of BiX3, in the gas", "The ions of Bi(SH)ₙ, in the gas"], "method": {"structure": "The lowest form found of the neutral, a singlet, from starts that the learned potential OrbMol-v2 proposed. It was relaxed in ωB97X-D3(BJ), in PySCF.", "cross_section": "The binary-encounter-Bethe (BEB) model of Kim and Rudd (Phys. Rev. A 50, 3954), a formula with no fitted constant, on the binding and kinetic energies of Hartree–Fock orbitals from PySCF 2.15.1. Those are in def2-TZVP. The level with the largest share (89%) of the orbital that ωB97X-D3(BJ)'s ion lacks is moved to ωB97M-V's vertical ionisation energy, as is any that lies above that, and the others keep Hartree–Fock's energies, which are often too deep. The rates depend strongly on those levels, so they're rougher than the peak. It's the total over all the ions that a collision gives, but leaves out excitation followed by autoionisation. Orbitals of like energies are listed together. Atoms beyond Ne have that basis uncontracted, and SBKJC core potentials, after Huo and Kim (Chem. Phys. Lett. 319, 576). Ionisation from those cores is left out.", "on_G₀W₀'s_levels": "The same sum, on ωB97X-D3(BJ)'s orbitals in that basis, with their binding energies from PySCF's G₀W₀ (density-fitted, by analytic continuation), and with no level moved. Each estimates a band of the photoelectron spectrum, without spin–orbit coupling, though beyond about 20 eV a real band often breaks up into satellites. Levels that DFT puts deeper than 40 eV only keep DFT's energies, and are marked so. A level's make-up is Löwdin's, in the free atoms' orbitals.", "dipole_and_polarisability": "ωB97M-V without its VV10 term, in PySCF, with all electrons in x2c-TZVPPall and diffuse functions. The polarisability is the electronic part alone, from the dipole in small static fields."}, "checks_against_measurements": ["On 13 measured peak cross sections of main-group molecules (etchants, CO2 and halides of Si, Ga, Ge and Sn), BEB on Hartree–Fock's levels is off by a mean of 1.54 Å² (20.6%), and it misses the limits that were set beforehand (20% in values, 50% in their differences, and 85% of those with the right sign). Its mean signed error is -9.8%, and its largest is 3.71 Å². Its differences between related molecules are 38% off, and 10 of the 11 that are clearly not zero have the right sign. On those 13, BEB on G₀W₀'s levels is off by 22.7%, and misses the limits too. On 7 more (alcohols, oxides of nitrogen and C2H2), which are too few to judge, the two are off by 12.5% and 20.6%, or 16.1% and 19.5% with a rough value for SiMe4.", "The rates, and the cross sections away from the peak, aren't checked.", "On 240 measured photoelectron bands up to 20 eV, of 50 small closed-shell molecules with no metal (matched in order), G₀W₀ is off by a mean of 0.24 eV (1.6%) and at most 1.0 eV, which passes the limit of 3% that was set beforehand. On 58 measured first bands of closed shells, many with heavy atoms, G₀W₀ is off by a mean of 0.15 eV (1.3%) and at most 0.5 eV, which passes the limit of 3% that was set beforehand. Radicals' aren't checked.", "On 16 measured polarisabilities (of hydrides, halides, three metallocenes and OsO4), ωB97M-V is off by a mean of 0.31 Å³ (3.6%), which passes the limit of 6% that was set beforehand, as do its trends. It had no case like this one, so this counts as unchecked."], "vertical_ionisation_energy_eV": {"ωB97M-V": 9.15, "PBE0-D3(BJ)": 8.86, "r²SCAN-D4": 8.68, "B2GP-PLYP-D3(BJ)": 8.99, "CCSD(T)": 9.12}, "Hartree–Fock_orbitals_[binding_eV,kinetic_eV,electrons]": [[9.5, 17.6, 2, "moved to the ionisation energy"], [10.0, 18.8, 2], [10.4, 17.7, 2], [10.9, 16.5, 2], [11.8, 16.7, 2], [12.1, 15.4, 2], [14.3, 18.2, 2], [15.0, 17.4, 4], [20.1, 12.4, 2], [25.7, 11.9, 4], [27.1, 9.4, 2]], "BEB_cross_section_Å²": {"10 eV": 0.194, "12 eV": 1.45, "15 eV": 4.18, "20 eV": 8.41, "30 eV": 13.3, "50 eV": 16.4, "70 eV": 16.4, "100 eV": 15.2, "200 eV": 11.2, "500 eV": 6.17, "1000 eV": 3.65}, "its_peak": {"eV": 58, "Å²": 16.6}, "BEB_rate_coefficient_for_Maxwellian_electrons_m³_per_s": {"kT = 2 eV": {"value": 7.4e-16, "with_the_methods'_highest_and_lowest_ionisation_energies": [7.4e-16, 8.4e-16]}, "kT = 3 eV": {"value": 5.4e-15, "with_the_methods'_highest_and_lowest_ionisation_energies": [5.4e-15, 5.9e-15]}, "kT = 5 eV": {"value": 3.1e-14, "with_the_methods'_highest_and_lowest_ionisation_energies": [3.1e-14, 3.3e-14]}, "kT = 10 eV": {"value": 1.4e-13, "with_the_methods'_highest_and_lowest_ionisation_energies": [1.4e-13, 1.4e-13]}}, "on_G₀W₀'s_levels": {"G₀W₀_levels_[binding_eV,kinetic_eV,electrons,make-up]": [[9.2, 18.5, 2, "83% S 3p"], [9.5, 19.0, 2, "98% S 3p"], [9.9, 17.8, 2, "98% S 3p"], [10.5, 16.5, 2, "65% S 3p, 24% Bi 6p"], [11.2, 17.0, 2, "75% S 3p"], [11.5, 15.3, 2, "70% S 3p, 24% Bi 6p"], [13.5, 18.3, 2, "58% S 3p, 21% H 1s"], [14.1, 17.3, 4, "56% S 3p, 24% H 1s"], [18.3, 12.8, 2, "52% Bi 6s"], [22.1, 12.1, 4, "73% S 3s"], [23.3, 9.0, 2, "54% S 3s, 25% Bi 6s"]], "BEB_cross_section_Å²": {"10 eV": 0.298, "12 eV": 1.94, "15 eV": 5.07, "20 eV": 9.64, "30 eV": 15.1, "50 eV": 18.2, "70 eV": 18.1, "100 eV": 16.6, "200 eV": 12.1, "500 eV": 6.64, "1000 eV": 3.91}, "its_peak": {"eV": 56, "Å²": 18.4}, "BEB_rate_coefficient_for_Maxwellian_electrons_m³_per_s": {"kT = 2 eV": 9.2e-16, "kT = 3 eV": 6.5e-15, "kT = 5 eV": 3.6e-14, "kT = 10 eV": 1.6e-13}, "agreement": "Its first level, at 9.22 eV, is 1% above ωB97M-V's vertical ionisation energy without its spin–orbit shift. Its peak is 10% above that on Hartree–Fock's levels, and its rate at kT = 3 eV is 21% above theirs."}, "in_ωB97M-V": {"dipole_moment_D": 2.86, "mean_polarisability_Å³": 17.3}, "atoms_in_ωB97X-D3(BJ)_Å": "Bi 0.000 0.000 0.000; S 1.303 0.206 2.107; H 1.410 1.540 2.027; S 0.095 -2.477 0.103; H 1.426 -2.512 -0.058; S -2.291 0.098 0.951; H -1.945 -0.602 2.040", "run_times": ["ωB97X-D3(BJ) relaxations of a neutral species, with its vibrations, and its single points in four functionals and with spin–orbit coupling, and its ions at that structure, its Hartree–Fock orbitals and its dipole in small fields, in PySCF (7 atoms): 492 s on 8 vCPUs (AMD EPYC).", "ωB97X-D3(BJ) single points of a neutral and its cation, with the neutral's Hartree–Fock orbitals and G0W0 levels, in PySCF (7 atoms): 60 s on 4 vCPUs (AMD EPYC)."]}